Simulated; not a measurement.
{"fragment": "AlH2(N(CH3)3)", "formula": "AlC3H11N", "face": "D0₂₃-ZrAl₃(110)", "about": "Part of a network of reactions for the thermal atomic layer deposition of ZrAl3 on itself. The slab was cut from the crystal at rev-vdW-DF2's lattice (a = 4.007, c = 17.296 Å), and is 8.6 Å thick, with its lowest 57% of atoms held and Al outermost. In rev-vdW-DF2 it had the lowest surface energy of 26 endings of 5 low-index faces that aren't polar, each in its smallest cell, at chemical potentials midway between those of the film's equilibria with its two neighbouring solids. In rev-vdW-DF2's tests of this slab with Cl, CO and an adatom, a finer k-mesh than the energies' moved an energy of adsorption by up to 0.03 eV (1.9%), a wider cell (where the site was the same) by 0.01 eV (0.7%), and more held layers by 0.05 eV (3.6%), where the percentages are of those energies' mean size. The film is taken to be this form of the crystal, though it may grow in another, or be amorphous.", "method": "Plane-wave PAW DFT. rev-vdW-DF2 made the structures and vibrations, from starts that learned potentials proposed, and r²SCAN+rVV10, optB88-vdW and RPBE are single points on those structures. optB88-vdW is close kin to rev-vdW-DF2, so their agreement shows little, and RPBE has no dispersion, so it binds large fragments too weakly. A star marks what is adsorbed. Each fragment is alone in its cell on a clean face, where a film that grows is crowded and rough. Energies are electronic, with no zero-point energy unless they say so. The slab is Al66Zr18, with its lowest 48 atoms held, in a cell of 1.47 nm² by 27.5 Å, with a dipole correction. Its k-mesh is 2×2 shifted for structures and 3×3 shifted for energies, which are extrapolated from a Gaussian smearing of 0.2 eV. Each energy had a search for lower electronic states. rev-vdW-DF2's also tested for a magnet, and the other methods have spin only where it found one. Free molecules and solids were relaxed in rev-vdW-DF2 too, in cells and meshes of their own, and each method has one cutoff for them and the slab. Atoms count as bonded within 1.22 times the sum of their covalent radii plus 0.1 Å, and hollows of different stacking aren't told apart. Wavenumbers are with the slab held still, so by the reduced mass the stretch of a bond to one of its atoms is too low, by up to about half where that atom is much the lighter.", "search": "The learned potential PET-MAD relaxed 112 starts, which were made by docking it at random sites. It then tried 96 changes to the lowest. Another learned potential relaxed 144 more starts. DFT relaxed 5 of the proposed structures.", "known_errors": ["Against 9 binding energies of H, O and small molecules on Ru, Rh and Ir, derived from measurements, the mean absolute error was 0.33 eV (29% of the mean size) in rev-vdW-DF2, 0.49 (43%) in r²SCAN+rVV10, 0.33 (29%) in optB88-vdW and 0.29 (25%) in RPBE. In rev-vdW-DF2, all of them were too strong. RPBE's error is mostly that of NH₃ and two alkanes, which it binds too weakly or not at all. In rev-vdW-DF2, 7 differences between them of over 0.2 eV (0.61 on average) were 25% off, and 100% had the right sign. So rev-vdW-DF2 missed our pass mark (0.2 eV and 25%, with differences under 50% off and 85% right in sign). Trends between faces are barely tested. No measured case had a halogen, a precursor or a large ligand, or was on Mo or a compound.", "In all 26 whole reactions that were checked against tabulated enthalpies (of metal halides, carbonyls and RuO₄), all four methods put the way from the gaseous precursor to the film too far uphill, by a mean 1.6 to 1.9 eV a molecule (47% to 57% of the mean size). Their spread doesn't show this error, and how it's shared among the steps is unknown.", "A random 75 early fragments were searched again, about three times as hard and from another seed. In rev-vdW-DF2 that found a state over 0.1 eV lower (3% of a mean formation energy) in 6 of them, by at most 0.8 eV. The larger ones among them had had about 50 to 65 starts on PET-MAD, where later ones have 112."], "first_starts_that_became_something_else_on_PET-MAD": {"AlH(N(CH3)3)* + H*": 24}, "formation_energy_eV": {"reaction": "Al(solid) + 3 CH4(g) + NH3(g) → AlH2(N(CH3)3)* + 2 H2(g)", "rev-vdW-DF2": 1.06, "r²SCAN+rVV10": 1.2, "optB88-vdW": 0.95, "RPBE": 2.52, "range": "1.57 eV, 110% of their mean size (0.25 eV without RPBE)", "signs": "agree"}, "in_rev-vdW-DF2": {"bonded": "Al to 2 Al and 1 Zr; H to 1 Al (×2)", "bonds_to_the_slab_Å": {"Al1–Al(s)": [2.68, 2.68], "Al1–Zr(s)": [2.75], "H15–Al(s)": [1.86], "H16–Al(s)": [1.82]}, "own_bonds_Å": {"Al1–N6": 2.08, "C2–N6": 1.49, "N6–C7": 1.49, "N6–C11": 1.49, "Al1–H15": 1.75, "Al1–H16": 1.79}, "bader_charge_e": -0.6, "bader_charges_e": {"Al1": 1.15, "C2": 0.28, "N6": -1.13, "C7": 0.27, "C11": 0.27}, "work_function_eV": {"clean": 4.21, "with_it": 3.05}, "d_band_centre_of_the_bonded_atoms_when_clean_eV": 1.24, "largest_move_of_a_slab_atom_Å": 0.14, "wavenumbers_cm-1": "41 62 63 119 152 167 247 250 278 299 303 340 413 415 497 526 598 798 962 974 984 1032 1061 1080 1088 1196 1212 1221 1227 1249 1386 1389 1422 1427 1428 1435 1450 1452 1462 2916 2920 2932 2991 2998 3018 3027 3030 3052", "poses_and_their_eV_above_it_on_the_structures_mesh": [["Al to 2 Al and 1 Zr; H to 1 Al (×2)", 0.0], ["Al to 2 Al and 1 Zr; H to 1 Al (×2)", 0.02]], "structure_Å": "Al1 0.00 0.00 1.18; C2 0.04 0.19 4.09; H3 1.08 -0.18 4.02; H4 0.04 1.27 3.92; H5 -0.37 -0.04 5.09; N6 -0.78 -0.48 3.05; C7 -0.76 -1.95 3.26; H8 -1.15 -2.18 4.27; H9 0.27 -2.31 3.17; H10 -1.39 -2.44 2.50; C11 -2.18 0.02 3.16; H12 -2.56 -0.17 4.18; H13 -2.21 1.09 2.95; H14 -2.82 -0.51 2.43; H15 -0.28 1.69 1.53; H16 1.67 -0.37 1.74; Zr(s) -0.22 -0.51 -1.52; Al(s) 2.28 -0.93 0.12; Al(s) -0.78 2.17 -0.19"}, "run_times": ["a search for a fragment's poses with the learned potential PET-MAD (100 atoms): 818 s on 16 vCPUs (AMD EPYC).", "relaxations with a learned potential, and not DFT (100 atoms): 21 s on one shared H100.", "rev-vdW-DF2 relaxation of a slab, 6 runs (84 to 100 atoms): 34 to 384 s each on 16 vCPUs (AMD EPYC, Intel Xeon).", "rev-vdW-DF2 single point on a slab, with a search for lower electronic states, 3 runs (84 to 100 atoms): 20 to 444 s each on 16 vCPUs (AMD EPYC, Intel Xeon).", "r²SCAN+rVV10 single point on a slab, with a search for lower electronic states, 2 runs (84 to 100 atoms): 112 to 281 s each on 16 vCPUs (AMD EPYC, Intel Xeon).", "optB88-vdW single point on a slab, with a search for lower electronic states, 2 runs (84 to 100 atoms): 52 to 71 s each on 16 vCPUs (AMD EPYC).", "RPBE single point on a slab, with a search for lower electronic states, 2 runs (84 to 100 atoms): 29 to 30 s each on 16 vCPUs (AMD EPYC).", "rev-vdW-DF2 force constants of an adsorbate by finite differences in the DFT code, 3 runs (100 atoms): 405 to 426 s each on 16 vCPUs (AMD EPYC)."]}